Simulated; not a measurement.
{"material": "amorphous Ga₀.₇Zr₀.₃O₁.₆₅ on 4H-SiC", "family": "amorphous insulators on GaN and silicon carbide", "design": {"channel": "4H-SiC", "host": "Ga", "guest": "Zr", "share": 0.3, "nitrogen": 0}, "what": "one cell of amorphous Ga₀.₇Zr₀.₃O₁.₆₅", "formula": "Ga30Zr13O71", "method": "Quenched from the melt with the learned potential PET-MAD, which also gave the vibrations, and relaxed with its cell in r²SCAN (our DFT code). The gap with vibrations is from one snapshot, so its difference from the gap at rest is noisy. A gap is at Γ. It passes over one filled level for every 20 anions, and up to as many empty ones that are spread over fewer than ten atoms. The optical permittivity is from r²SCAN in VASP.", "check_against_measurements": {"summary": "Barriers for holes were compared with 18 photoemission values from three groups, mostly of simple oxides on GaN. A change of insulator within one group's values was 0.63 eV off, against 1.03 eV for predicting no change, but among the metal oxides alone it was hardly better than predicting no change. Barriers for electrons failed the same check (1.6 eV off, no better than no change), and oxynitrides, the interface's own dipole and the other properties are unchecked.", "properties": {"barrier for holes": {"bar": "missed, with an error in a change of 0.63 eV, where 0.5 was allowed and predicting no change gives 1.03", "least_change_taken_as_resolved": "0.65 eV"}}, "failed": {"barrier for electrons": "an error in a change of 1.63 eV, against a bar of 0.50 and 1.60 for predicting no change"}}, "known_limit": "Against 12 measured cases on GaN and SiC, ten of this method's conduction edges were within about 0.8 eV, as often high as low. MgO's was about 3 eV too low, and that of an oxide of Al and Ti 1.5 eV too high. So a change in the barrier for electrons between insulators was no better than predicting none.", "caveats": ["By our own rule, a cell is partly crystallised if its cations' strongest Bragg peak is over half a perfect crystal's. Glassy ones have 0.15 to 0.4 of it, and some lie between.", "The hybrid's gaps of these glasses can miss those of real films by about 2 eV either way. Silica's is 9.9 eV against a measured 8.9 (Afanas'ev and Stesmans, 2000), and MgO's barriers on GaN are 2.3 eV for holes and 0.1 for electrons, against a measured 1.2 and 2.8 (Supardan and colleagues, 2019)."], "quench_ps": 13.8, "partly_crystallised": false, "density_g_cm3": 5.043, "optical_permittivity_zz": 3.652, "gap_ev": {"r2scan": 3.643, "hse06": 4.741, "dielectric_dependent_pbe0": 5.716, "dielectric_dependent_pbe0_with_vibrations": 5.46}, "cations": {"Ga": {"anions_around": 4.567, "median_bond_angstrom": 1.89}, "Zr": {"anions_around": 6.077, "median_bond_angstrom": 2.121}}, "largest_force_left_ev_angstrom": 0.015, "structure_from_learned_potential": {"lattice_angstrom": [[11.346, 0.0, 0.0], [0.0, 11.346, 0.0], [0.0, 0.0, 11.346]], "sites_fractional": [["Zr", 0.8147, 0.1027, 0.1103], ["Ga", 0.8464, 0.0719, 0.4077], ["Ga", 0.7079, 0.4865, 0.5367], ["Ga", 0.3854, 0.4182, 0.3197], ["Ga", 0.9, 0.2242, 0.8561], ["O", 0.3914, 0.1657, 0.5073], ["O", 0.9248, 0.8597, 0.5254], ["O", 0.6761, 0.4025, 0.2111], ["Ga", 0.3796, 0.2338, 0.0935], ["O", 0.4804, 0.5579, 0.0144], ["O", 0.0098, 0.1754, 0.1572], ["O", 0.7561, 0.5591, 0.3928], ["Ga", 0.9132, 0.4904, 0.3817], ["O", 0.6151, 0.7452, 0.3795], ["O", 0.3047, 0.4825, 0.1827], ["O", 0.2355, 0.4316, 0.8975], ["O", 0.5177, 0.9612, 0.2734], ["O", 0.2241, 0.6348, 0.3531], ["O", 0.8556, 0.1324, 0.5607], ["Ga", 0.9396, 0.535, 0.7178], ["O", 0.3865, 0.6246, 0.5601], ["Ga", 0.607, 0.5507, 0.899], ["Ga", 0.0905, 0.8631, 0.5067], ["Ga", 0.081, 0.2565, 0.0376], ["O", 0.6417, 0.1711, 0.0992], ["O", 0.0934, 0.5096, 0.6701], ["Zr", 0.1446, 0.3622, 0.7545], ["O", 0.3198, 0.8144, 0.1492], ["O", 0.9606, 0.3433, 0.442], ["Ga", 0.9531, 0.2609, 0.2962], ["O", 0.785, 0.7606, 0.2428], ["Zr", 0.1847, 0.7909, 0.0072], ["Ga", 0.8737, 0.3009, 0.5777], ["O", 0.5458, 0.09, 0.8708], ["O", 0.4836, 0.5544, 0.2829], ["O", 0.4995, 0.8174, 0.7083], ["O", 0.2512, 0.0397, 0.2656], ["Zr", 0.6588, 0.5749, 0.2355], ["O", 0.0579, 0.003, 0.7575], ["Zr", 0.5924, 0.2649, 0.846], ["O", 0.1885, 0.9898, 0.5358], ["Ga", 0.372, 0.9626, 0.1998], ["O", 0.0032, 0.1047, 0.369], ["Ga", 0.8712, 0.6838, 0.8974], ["Ga", 0.3926, 0.4535, 0.916], ["O", 0.7137, 0.7671, 0.5759], ["O", 0.9212, 0.4152, 0.2346], ["O", 0.6111, 0.0795, 0.5879], ["O", 0.7545, 0.1981, 0.7815], ["Ga", 0.5625, 0.038, 0.0289], ["Ga", 0.0935, 0.7037, 0.2995], ["O", 0.8816, 0.0717, 0.9469], ["O", 0.6913, 0.6851, 0.886], ["O", 0.0691, 0.2305, 0.8797], ["O", 0.8124, 0.9468, 0.7557], ["O", 0.6837, 0.4101, 0.9171], ["Ga", 0.3528, 0.0139, 0.5451], ["Zr", 0.4329, 0.9293, 0.8188], ["O", 0.2918, 0.8558, 0.8881], ["O", 0.229, 0.2847, 0.0892], ["O", 0.4814, 0.5122, 0.7956], ["O", 0.5306, 0.8826, 0.9627], ["O", 0.0423, 0.7251, 0.1471], ["O", 0.0967, 0.9542, 0.043], ["O", 0.7134, 0.3269, 0.5346], ["Zr", 0.2211, 0.58, 0.5258], ["O", 0.949, 0.3265, 0.724], ["O", 0.0813, 0.8625, 0.3421], ["Ga", 0.6602, 0.7964, 0.0039], ["Ga", 0.8388, 0.8226, 0.6624], ["Ga", 0.7481, 0.074, 0.6745], ["O", 0.471, 0.3816, 0.4803], ["O", 0.5982, 0.1724, 0.3812], ["O", 0.2427, 0.6246, 0.0335], ["O", 0.4085, 0.0716, 0.079], ["O", 0.4481, 0.3046, 0.9585], ["O", 0.7712, 0.5863, 0.0941], ["Ga", 0.9032, 0.8075, 0.1422], ["Zr", 0.9828, 0.9397, 0.8944], ["Ga", 0.1958, 0.4646, 0.0645], ["Zr", 0.8045, 0.7572, 0.4212], ["O", 0.3307, 0.0339, 0.7098], ["O", 0.2999, 0.4175, 0.6518], ["O", 0.1479, 0.7291, 0.567], ["Zr", 0.8581, 0.4417, 0.0529], ["O", 0.6883, 0.9484, 0.1058], ["O", 0.0432, 0.4198, 0.0466], ["O", 0.8976, 0.6953, 0.7353], ["O", 0.8517, 0.2709, 0.0118], ["O", 0.8357, 0.8144, 0.9919], ["O", 0.7369, 0.9496, 0.392], ["Ga", 0.3009, 0.2976, 0.5311], ["Ga", 0.6114, 0.2566, 0.2413], ["Ga", 0.5605, 0.2417, 0.5313], ["Zr", 0.5285, 0.7405, 0.5545], ["O", 0.4628, 0.9111, 0.4908], ["O", 0.5769, 0.7277, 0.14], ["O", 0.9072, 0.9637, 0.1864], ["O", 0.5936, 0.568, 0.6025], ["O", 0.8626, 0.4954, 0.5829], ["O", 0.1783, 0.2287, 0.6377], ["O", 0.5294, 0.306, 0.69], ["Ga", 0.6335, 0.8511, 0.2433], ["Ga", 0.1726, 0.0723, 0.679], ["O", 0.907, 0.5253, 0.8845], ["O", 0.0364, 0.767, 0.9072], ["Ga", 0.4618, 0.468, 0.6341], ["Zr", 0.3902, 0.6408, 0.1497], ["Ga", 0.5818, 0.0149, 0.427], ["Zr", 0.0851, 0.0134, 0.2348], ["O", 0.2494, 0.4033, 0.4182], ["O", 0.9638, 0.6446, 0.3857], ["O", 0.4476, 0.2905, 0.2302], ["O", 0.8064, 0.1802, 0.2805]]}, "structure_after_r2scan": {"lattice_angstrom": [[11.447, -0.201, -0.019], [-0.201, 11.19, 0.135], [-0.019, 0.135, 11.351]], "sites_fractional": [["Zr", 0.8174, 0.1031, 0.1155], ["Ga", 0.852, 0.0728, 0.4134], ["Ga", 0.7003, 0.4856, 0.5386], ["Ga", 0.3943, 0.414, 0.3193], ["Ga", 0.8909, 0.2288, 0.8618], ["O", 0.39, 0.1697, 0.5063], ["O", 0.9259, 0.8633, 0.5306], ["O", 0.698, 0.405, 0.1908], ["Ga", 0.3846, 0.2323, 0.0884], ["O", 0.479, 0.5562, 0.998], ["O", 0.0108, 0.1799, 0.1606], ["O", 0.7502, 0.5551, 0.3923], ["Ga", 0.9101, 0.4939, 0.4009], ["O", 0.6141, 0.7488, 0.383], ["O", 0.3101, 0.4888, 0.1887], ["O", 0.23, 0.4274, 0.8951], ["O", 0.5214, 0.9597, 0.2705], ["O", 0.194, 0.6135, 0.364], ["O", 0.853, 0.13, 0.5652], ["Ga", 0.9364, 0.5336, 0.7239], ["O", 0.3885, 0.6229, 0.5463], ["Ga", 0.5936, 0.5584, 0.8703], ["Ga", 0.0892, 0.8621, 0.5107], ["Ga", 0.0885, 0.2538, 0.0375], ["O", 0.6462, 0.1684, 0.0999], ["O", 0.0889, 0.5099, 0.6719], ["Zr", 0.1387, 0.3588, 0.7538], ["O", 0.326, 0.8079, 0.1543], ["O", 0.9609, 0.3439, 0.4544], ["Ga", 0.962, 0.2656, 0.3054], ["O", 0.7814, 0.7587, 0.2468], ["Zr", 0.1839, 0.79, 0.0134], ["Ga", 0.8671, 0.2984, 0.5844], ["O", 0.5439, 0.0851, 0.8694], ["O", 0.4992, 0.551, 0.267], ["O", 0.4957, 0.8154, 0.7088], ["O", 0.2532, 0.0365, 0.2626], ["Zr", 0.6705, 0.5772, 0.228], ["O", 0.0575, 0.9912, 0.7595], ["Zr", 0.5865, 0.2654, 0.8315], ["O", 0.1911, 0.9905, 0.536], ["Ga", 0.3733, 0.9597, 0.2027], ["O", 0.008, 0.1074, 0.3731], ["Ga", 0.8622, 0.674, 0.9076], ["Ga", 0.387, 0.4495, 0.9036], ["O", 0.7139, 0.7708, 0.5809], ["O", 0.9326, 0.425, 0.2504], ["O", 0.6076, 0.0797, 0.5852], ["O", 0.7491, 0.1979, 0.7798], ["Ga", 0.5629, 0.0367, 0.0291], ["Ga", 0.0834, 0.7038, 0.306], ["O", 0.8808, 0.0752, 0.9516], ["O", 0.6902, 0.6882, 0.8835], ["O", 0.0628, 0.2305, 0.8822], ["O", 0.8063, 0.9463, 0.7598], ["O", 0.6655, 0.4173, 0.8803], ["Ga", 0.3553, 0.0126, 0.5455], ["Zr", 0.4336, 0.9264, 0.8198], ["O", 0.2902, 0.8586, 0.8938], ["O", 0.2361, 0.2833, 0.0897], ["O", 0.4593, 0.5247, 0.7794], ["O", 0.5288, 0.8774, 0.9654], ["O", 0.0403, 0.7248, 0.1521], ["O", 0.1022, 0.9607, 0.0473], ["O", 0.7113, 0.3245, 0.5405], ["Zr", 0.2167, 0.5802, 0.5331], ["O", 0.944, 0.3296, 0.728], ["O", 0.0832, 0.864, 0.3462], ["Ga", 0.6643, 0.802, 0.998], ["Ga", 0.8404, 0.8234, 0.6698], ["Ga", 0.7408, 0.0709, 0.6767], ["O", 0.4879, 0.394, 0.4677], ["O", 0.5971, 0.1774, 0.3757], ["O", 0.2474, 0.6245, 0.0291], ["O", 0.4113, 0.0695, 0.0785], ["O", 0.4441, 0.3007, 0.9462], ["O", 0.7987, 0.5994, 0.0891], ["Ga", 0.8996, 0.7989, 0.1421], ["Zr", 0.9843, 0.9422, 0.9054], ["Ga", 0.2037, 0.4639, 0.0694], ["Zr", 0.8003, 0.7612, 0.427], ["O", 0.3333, 0.0321, 0.7096], ["O", 0.2914, 0.4151, 0.6415], ["O", 0.1556, 0.7329, 0.5741], ["Zr", 0.8736, 0.4422, 0.074], ["O", 0.6908, 0.948, 0.1039], ["O", 0.0513, 0.416, 0.0584], ["O", 0.8967, 0.6947, 0.745], ["O", 0.8446, 0.2792, 0.0119], ["O", 0.8375, 0.8181, 0.9895], ["O", 0.7383, 0.9523, 0.3925], ["Ga", 0.2843, 0.2861, 0.5308], ["Ga", 0.6179, 0.261, 0.2329], ["Ga", 0.5551, 0.2442, 0.5242], ["Zr", 0.5291, 0.7423, 0.5554], ["O", 0.4609, 0.9119, 0.4881], ["O", 0.5867, 0.7242, 0.1343], ["O", 0.9105, 0.9591, 0.1856], ["O", 0.5951, 0.5704, 0.6089], ["O", 0.8576, 0.5019, 0.5845], ["O", 0.1709, 0.2207, 0.6424], ["O", 0.5162, 0.3082, 0.6798], ["Ga", 0.6336, 0.8499, 0.2424], ["Ga", 0.1753, 0.0609, 0.683], ["O", 0.9088, 0.5185, 0.8912], ["O", 0.0368, 0.7695, 0.9176], ["Ga", 0.4555, 0.469, 0.621], ["Zr", 0.4039, 0.6399, 0.1348], ["Ga", 0.5843, 0.0165, 0.4234], ["Zr", 0.086, 0.0165, 0.2359], ["O", 0.256, 0.3856, 0.4079], ["O", 0.9524, 0.6544, 0.3959], ["O", 0.4584, 0.2968, 0.2184], ["O", 0.814, 0.1829, 0.2836]]}, "run_times": ["r²SCAN and HSE06 on the channel's crystal in our DFT code (8 atoms): 8 s on 16 vCPUs (Intel Xeon).", "melt, quench and vibrations of the glass with PET-MAD, 6 runs (114 atoms): 2,698 to 2,878 s each on 4 vCPUs (AMD EPYC).", "r²SCAN relaxation of the glass in our DFT code, 6 runs (114 atoms): 90 to 799 s each on 16 vCPUs (AMD EPYC, Intel Xeon).", "levels of the glass in our DFT code, once with HSE06 and twice with dielectric-dependent PBE0, 6 runs (114 atoms): 331 to 737 s each on 16 vCPUs (AMD EPYC, Intel Xeon).", "melt and quench of the insulator on the channel with PET-MAD, 10 runs (286 atoms): 660 to 1,537 s each on 16 vCPUs (AMD EPYC, Intel Xeon).", "r²SCAN relaxation of the stack in our DFT code, 10 runs (382 atoms): 188 to 759 s each on 16 vCPUs (AMD EPYC, Intel Xeon)."]}